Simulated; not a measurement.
{"formula": "MgH2", "space_group": "Pbcn", "property": "electric field gradients and quadrupole couplings", "method": {"name": "r²SCAN", "program": "dft", "known_error": "In our tests on 74 crystals, 83 quadrupole couplings of various elements lay typically 10% from the measured ones, and within 25% four times in five, though small ones can be far off."}, "notes": ["The gradients are for atoms at rest. Vzz is the tensor's principal value of largest size. A coupling is the size of eQVzz/h, for the isotope's tabulated quadrupole moment Q (Stone, IAEA, INDC(NDS)-0833, 2021).", "Our tests had no ²H.", "The remaining notes are on the crystal's structure and ground state.", "The gap in r²SCAN is typically 20 to 30% too narrow, by our tests."], "values": {"sites": {"Mg": {"Vzz_1e21_V_per_m2": -0.33, "asymmetry": 0.49, "Vzz_axis": "at 51° to the line to its nearest atom, an H", "isotope": "25Mg", "quadrupole_coupling_size_MHz": 1.58, "highest_NQR_line_MHz": 0.454}, "H": {"Vzz_1e21_V_per_m2": -0.52, "asymmetry": 0.71, "isotope": "2H", "quadrupole_coupling_size_MHz": 0.036, "highest_NQR_line_MHz": 0.033}}}, "structure": {"cell": {"a": 4.475, "b": 5.403, "c": 4.904}, "sites": [["Mg", "4c", 0, 0.1658, 0.25], ["H", "8d", 0.228, 0.11, 0.5804]], "relaxed_in": "r²SCAN", "starting_structure": "a calculated one from the Materials Project"}, "ground_state": {"method": "r²SCAN", "program": "dft", "energy_above_hull_meV_per_atom": 0, "magnetic_order": "none"}, "notes_on_the_results": {"notes": ["The remaining notes are on the crystal's structure and ground state.", "The crystal's relaxation began in space group Pca2_1 with 12 atoms in the primitive cell, and ended within 0.03 Å of the higher symmetry of space group Pbcn."]}, "run_times": {"this_property": ["r²SCAN single point with electric field gradients (12 atoms, 300 k-points): 5 s on 4 vCPUs (AMD EPYC)."]}}